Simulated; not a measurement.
{"formula": "K4Ce3ThSe8", "space_group": "R-3m", "property": "relaxed structure and formation energy", "method": {"name": "r²SCAN+rVV10", "program": "our DFT code"}, "notes": ["A learned potential took the relaxation's first steps, and DFT finished it. No distortion of lower symmetry was looked for, except any that an order of spins or orbitals brings, so the crystal may be unstable against one.", "The values with spin–orbit coupling rest on a further run, with no atom moved and the spins started along c. All the others leave it out. In our tests on ThN and ThTe, the coupling raised the formation energy by 0.01 eV per atom in our DFT code, but by 0.06 and 0.03 in VASP.", "The hull is built from a list of measured and predicted phases of these elements, in the same method. Most of those were relaxed by a learned potential and then loosely by DFT, which in a few left the potential's cell as it was.", "In our tests the cohesive energies of Th to Cm missed by up to 1 eV per atom.", "The states at the Fermi level are averaged over about 0.1 eV.", "A label such as K1 counts that element's sites, in the structure's order.", "The formation energy is relative to bcc K, fcc Ce, fcc Th and trigonal Se.", "Our list of phases has no other structure of this formula, so none was compared.", "r²SCAN leaves the 4f electron of trivalent Ce at the Fermi level, which can make an insulator a metal. A partly filled 4f shell has several states in r²SCAN, and a calculation can end in one that is up to 0.1 eV per atom above the lowest.", "Thorium has no stable isotope, so this crystal is radioactive.", "r²SCAN+rVV10 can give a metal moments that are too large, or that the real one lacks, and can choose the wrong order.", "The moment on Ce is the spin alone, without the orbital moment, which opposes the spin and is usually larger."], "caution": "Some of these results are doubtful; see the notes after them.", "structure": {"cell": {"a": 8.69, "c": 22.66}, "sites": [["K", "3a", 0, 0, 0], ["K", "9e", 0.5, 0, 0], ["Ce", "9d", 0.5, 0, 0.5], ["Th", "3b", 0, 0, 0.5], ["Se", "6c", 0, 0, 0.2388], ["Se", "18h", 0.163, 0.837, 0.5719]], "relaxed_in": "r²SCAN+rVV10", "before_relaxation": {"source": "a calculated one from the Alexandria database", "space_group": "R-3m", "cell": {"a": 8.71, "c": 23.128}, "sites": [["K", "3a", 0, 0, 0], ["K", "9e", 0.5, 0, 0], ["Ce", "9d", 0.5, 0, 0.5], ["Th", "3b", 0, 0, 0.5], ["Se", "6c", 0, 0, 0.2373], ["Se", "18h", 0.1635, 0.8365, 0.5706]]}}, "values": {"formation_energy_eV_per_atom": -1.964, "energy_above_hull_meV_per_atom": 16, "cohesive_energy_eV_per_atom": 4.76, "band_gap_eV": 0.0, "states_at_fermi_level_per_eV_per_atom": 0.69, "unenhanced_sommerfeld_coefficient_mJ_per_K2_per_mol_of_atoms": 1.63, "density_g_per_cm3": 4.84, "volume_Å3_per_atom": 30.87, "magnetic_order": "ferromagnetic", "kind_of_order_is_decided_in_this_method": false, "net_moment_μB_per_formula_unit": 3.79, "formation_energy_with_spin_orbit_eV_per_atom": -1.962, "band_gap_with_spin_orbit_eV": 0.0, "states_at_fermi_level_with_spin_orbit_per_eV_per_atom": 0.59, "dimensions_of_bonding": 3, "is_polar": false, "nearest_neighbours_Å": {"Th–Se": 2.95, "Ce–Se": 2.99, "K–Se": 3.28}, "neighbours": {"K1": "6 Se at 3.34 Å [KSe₆ octahedron, angles 83 to 97°]", "K2": "6 Se (4 at 3.28 and 2 at 3.30 Å) [KSe₆ octahedron, angles 81 to 99°]", "Ce": "6 Se (2 at 2.99 and 4 at 3.02 Å) [CeSe₆ octahedron, angles 85 to 95°]", "Th": "6 Se at 2.95 Å [ThSe₆ octahedron]", "Se1": "3 Ce at 2.99 Å and 3 K at 3.30 Å", "Se2": "1 Th at 2.95 Å, 2 Ce at 3.02 Å and 3 K (2 at 3.28 and 1 at 3.34 Å)"}, "lowest_mixture_of_other_formulas": [{"formula": "KCeSe2", "space_group": "R-3m", "share_of_atoms": 0.75, "formation_energy_eV_per_atom": -2.028, "structure_is_by_analogy": true}, {"formula": "K2ThSe3", "space_group": "C2/m", "share_of_atoms": 0.125, "formation_energy_eV_per_atom": -1.852, "structure_is_from": "Alexandria"}, {"formula": "KTh2Se3", "space_group": "P6_3/mmc", "share_of_atoms": 0.125, "formation_energy_eV_per_atom": -1.817, "structure_is_by_analogy": true}], "energy_above_that_mixture_meV_per_atom": 16}, "notes_on_the_results": {"notes": ["Through its 6 Se, Ce shares edges with 4 Ce and 2 Th. Through its 6 Se, Th shares edges with 6 Ce. That count leaves out K.", "The magnetic order is undecided, since the lowest states are too close to rank with confidence.", "Its Fermi level lies about 0.3 eV above a gap of about 0.5 eV, with 1 electron between them for every 16 atoms."], "on_the_method": {"known_error": "On compounds with a large volume per atom in our tests, it missed measured formation enthalpies by 0.06 eV per atom and volumes by 1.7% on average. Its competing phases and elements may have used any of our builds. Put on one zero, their energies agreed within 0.13 meV per atom in nine of ten, but about one magnetic run in fifty ended in another state."}}, "run_times": {"relaxation_and_ground_state": ["The learned potential PET-MAD, first guess at the structure, which DFT may not use (16 atoms): 13 s on 4 vCPUs (AMD EPYC).", "Our DFT code, r²SCAN+rVV10 single point (16 atoms, 25 k-points, spin-polarised): 2.8 min on 4 vCPUs (Intel Xeon).", "Our DFT code, r²SCAN+rVV10 single point, 9 runs (spin-polarised): from 55 s (16 atoms, 4×4×4 k-mesh, light settings) to 13 min (32 atoms, 256 k-points) on 16 vCPUs (Intel Xeon), summing to 46 min.", "Our DFT code, r²SCAN+rVV10 single point (64 atoms, 128 k-points, spin-polarised): 2.2 h on 32 vCPUs (Intel Xeon).", "Our DFT code, r²SCAN+rVV10 relaxation (16 atoms, 108 k-points, spin-polarised, 6 steps): 3.5 min on 16 vCPUs (Intel Xeon).", "Our DFT code, r²SCAN+rVV10 single point (16 atoms, 4×4×4 k-mesh, light settings): 15 s on 4 vCPUs (Intel Xeon).", "Our DFT code, r²SCAN+rVV10 single point, with its SCF unconverged (64 atoms, 128 k-points, spin-polarised): 1.9 h on 32 vCPUs (Intel Xeon).", "Our DFT code, r²SCAN+rVV10 single point, out of memory (64 atoms, 128 k-points, spin-polarised): 5 s on 32 vCPUs (Intel Xeon).", "Our DFT code, r²SCAN+rVV10 single point with band energies, 2 runs (16 atoms, 8×8×8 k-mesh, spin-polarised): 5.8 min (bands at 3 k-points) and 8.3 min (bands at 60 k-points) on 16 vCPUs (Intel Xeon).", "Our DFT code, r²SCAN+rVV10 single point with density of states (16 atoms, 50 k-points, 400-point k-mesh for the density of states, spin-polarised): 2.5 min on 16 vCPUs (Intel Xeon).", "Our DFT code, r²SCAN+rVV10+SOC single point with density of states (16 atoms, 50 k-points, 400-point k-mesh for the density of states): 18 min on 16 vCPUs (Intel Xeon).", "Together these used 153 vCPU-hours."]}}